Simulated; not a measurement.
{"material": "amorphous SiO₂/largely crystalline HfO₂ with an oxide layer of 50% In and 50% Li, at 3.6×10¹⁴ cations/cm²", "family": "thinner and thicker dipole layers between amorphous silica and largely crystalline hafnia", "design": {"dopant": "Li", "codopant": "In", "share": 50, "cations": 4}, "added_cations_1e14_per_cm2": {"In": 1.81, "Li": 1.81}, "method": "Learned potentials made this structure. NEP89 quenched the two films, and PET-MAD relaxed them, and then, with every mass set to 25 u, melted the middle of the stack at 5000 K, held it at 3200 K for 4.5 ps, cooled it to 1400 K in 9 ps and then to 100 K, and relaxed it. r²SCAN at 500 eV (PAW, Γ point, dipole correction) then relaxed it for up to 12 steps, towards 0.12 eV/Å. Atoms tagged 0 stayed where the potentials put them, and those tagged 2 moved as one body. The undoped stacks' and crystalline oxides' values were calculated beforehand in the DFT code, with the same PAW files. A threshold shift is the vacuum step of a blank, which is the same stack with a layer of HfO₂, less this stack's. The blank's layer has as many cations as this one. What HSE06 adds to the blank is taken from a blank with eight. No cell was tested for whether bonds still join the silica to the hafnia.", "check_against_measurements": "At this dose the method failed its check. With La, Al and Y, mean shifts from the blank were 0.165 V off, where predicting no shift gives 0.166, though the three came out in the measured order. From the stack with no layer, which wasn't the check's zero, they were 0.05 V off. The measured values were interpolated or scaled from other doses, and the other elements and quantities are unchecked at this one. No measured shift was compared for In. No measured shift was compared for Li.", "limits": "There is no silicon channel, gate metal or fixed charge, and the layer was put at the interface by hand. The potentials have no explicit long-range electrostatics. PET-MAD's energies favour large dipoles more than r²SCAN's do, so it probably exaggerates differences between layers. The slab's free faces can set its gap. The melt's height is fixed by an assumed volume for each oxide, which the added thickness mostly repeats.", "note": "This is one small glass. Its step scatters from glass to glass by 0.6 to 1.2 V, depending on the layer, so only the mean of many is a prediction. A state's shares are as the DFT code divides it among the atoms, and another division would give other shares.", "zero_of_the_shifts": "The blank only adds HfO₂ to HfO₂, which should shift nothing, yet its vacuum step lies 0.21 ± 0.05 V from that of the stack with no layer, for an unknown cause. So the zero of these shifts is unsure by about that much, and those from the blank were mostly more negative than the measured ones.", "threshold_shift_of_all_cells_V": {"mean": -0.477, "standard_error": 0.083, "cells": 128, "mean_from_the_stack_with_no_layer": -0.264}, "r2SCAN": {"vacuum_step_hafnia_less_silica_eV": -0.783, "slab_gap_eV": 4.425, "highest_filled_state_shares": {"O": 0.95, "Si": 0.0, "Hf": 0.05, "Li": 0.0, "In": 0.0}, "lowest_empty_state_shares": {"O": 0.44, "Si": 0.01, "Hf": 0.51, "Li": 0.0, "In": 0.04}, "threshold_shift_V": -0.405, "largest_force_left_eV_per_angstrom": 0.075, "dopants": {"In": {"effective_coordination_number": 5.09, "oxygen_bond_angstrom": 2.128, "share_of_its_oxygens_on_Si": 0.82, "share_of_its_oxygens_on_Hf": 0.64}, "Li": {"effective_coordination_number": 2.84, "oxygen_bond_angstrom": 1.864, "share_of_its_oxygens_on_Si": 0.33, "share_of_its_oxygens_on_Hf": 0.67}}, "Si_O_Si_bridges": 41, "oxygens_on_one_Si": 14, "O_O_bonds": 0}, "structure_from_the_learned_potentials": {"cell_angstrom": [10.5, 10.5, 27.0], "elements": "O O O O O O Si O O O O O Si Si O O Si O O Si O O Si Si O O O Si O Si Si O O O O O Si O O O Si O O Si Si Si O Si Si Si Si Si O O Si Si O O O O O Si O O Si O O O O O O O Hf O Hf Hf O Hf Hf Hf O Hf O O O O O O O Hf Hf O Hf Hf O O O O Hf O O O Hf O O O O Hf O O O O O Hf O O O Hf Hf Hf O Hf O O O Hf Hf O O O O O O O O O O Hf Hf O O O Hf O Li O O In Li O O In", "tags": "11011101000011110100001111110101011001101010001011111001111110011000000121112121222212212121211121221121211211122111211112222122112212222121112211111111", "positions_angstrom": [[3.321, 1.797, 15.966], [1.698, 0.649, 11.785], [5.738, 10.232, 6.14], [7.45, 7.782, 12.659], [3.68, 9.571, 16.031], [4.053, 1.382, 10.724], [6.43, 6.566, 7.369], [1.254, 5.762, 11.318], [1.25, 0.537, 7.254], [0.655, 1.933, 5.133], [3.642, 8.702, 6.579], [6.142, 5.999, 8.89], [9.504, 3.425, 12.927], [4.906, 6.478, 9.917], [10.06, 1.337, 8.932], [1.132, 9.37, 15.034], [0.728, 7.141, 7.77], [2.266, 1.813, 9.212], [9.621, 7.134, 5.223], [8.644, 1.46, 8.108], [10.139, 5.967, 7.527], [3.02, 0.403, 5.46], [5.927, 7.383, 12.873], [0.458, 7.89, 14.842], [9.166, 9.776, 12.216], [7.54, 1.21, 11.758], [9.52, 7.262, 11.247], [1.796, 4.557, 12.253], [0.461, 9.756, 5.028], [8.51, 0.596, 12.912], [0.999, 1.764, 8.29], [4.262, 5.102, 10.43], [2.16, 6.698, 7.117], [0.902, 7.366, 9.332], [8.626, 4.367, 13.896], [4.944, 6.432, 6.654], [1.363, 0.512, 5.637], [7.731, 2.304, 9.227], [9.735, 7.792, 13.835], [7.773, 0.113, 7.882], [3.351, 0.607, 9.439], [8.379, 9.39, 5.711], [8.879, 3.432, 11.411], [7.14, 9.61, 6.768], [4.124, 10.233, 6.518], [3.674, 7.267, 7.289], [6.201, 3.373, 11.121], [10.28, 2.947, 6.118], [0.595, 7.15, 10.88], [8.975, 8.187, 12.468], [2.262, 9.614, 11.548], [7.586, 2.587, 10.858], [5.666, 5.936, 13.62], [0.056, 8.493, 7.174], [9.87, 8.713, 5.721], [2.817, 1.824, 11.802], [1.18, 8.438, 11.67], [3.381, 9.328, 12.622], [9.516, 1.822, 13.359], [0.514, 3.978, 13.056], [5.196, 1.626, 18.403], [9.252, 5.818, 6.171], [8.962, 2.128, 6.656], [7.963, 0.089, 14.369], [4.309, 2.034, 14.617], [9.746, 4.379, 5.527], [3.961, 7.389, 8.884], [6.796, 8.162, 7.432], [7.65, 5.815, 6.576], [4.055, 0.388, 8.011], [0.745, 3.134, 7.433], [2.785, 9.707, 9.985], [5.268, 6.64, 20.442], [0.217, 1.658, 16.264], [5.902, 9.776, 15.633], [8.579, 4.649, 15.859], [5.268, 2.756, 21.915], [6.962, 7.438, 17.641], [3.518, 4.052, 21.545], [1.823, 0.286, 16.515], [1.768, 2.756, 21.918], [7.019, 9.303, 21.543], [0.018, 0.273, 20.157], [7.018, 2.802, 19.961], [1.893, 9.305, 17.87], [5.27, 8.008, 21.913], [5.268, 10.448, 21.967], [3.391, 1.988, 13.285], [3.516, 2.801, 19.96], [1.712, 5.591, 16.543], [3.518, 9.302, 21.543], [8.656, 4.102, 17.902], [7.016, 4.052, 21.545], [10.464, 3.038, 17.829], [5.157, 6.681, 18.346], [3.243, 4.381, 16.195], [3.518, 0.274, 20.153], [8.864, 1.591, 18.304], [8.766, 6.638, 20.443], [0.022, 8.052, 19.957], [1.816, 6.812, 18.185], [7.4, 8.523, 16.092], [0.018, 9.3, 21.544], [1.937, 1.52, 18.222], [3.519, 5.524, 20.156], [0.067, 4.475, 16.194], [5.436, 3.853, 17.235], [1.768, 6.638, 20.441], [6.945, 5.836, 16.263], [5.495, 9.041, 17.637], [6.965, 0.651, 16.868], [8.768, 8.007, 21.914], [8.768, 10.449, 21.972], [7.007, 2.616, 17.797], [5.367, 0.87, 14.576], [5.319, 7.277, 11.322], [0.019, 2.8, 19.963], [8.836, 0.75, 16.106], [0.047, 8.239, 17.921], [3.503, 2.954, 17.768], [7.995, 2.741, 15.93], [5.269, 1.389, 20.442], [3.519, 8.051, 19.958], [1.768, 5.198, 21.968], [5.268, 5.198, 21.97], [5.041, 5.183, 15.678], [1.768, 1.388, 20.445], [8.769, 2.757, 21.918], [5.366, 8.411, 14.021], [5.072, 3.495, 14.469], [8.764, 5.198, 21.971], [7.017, 5.524, 20.155], [1.732, 4.092, 18.078], [7.022, 8.053, 19.958], [1.768, 8.006, 21.912], [7.02, 0.276, 20.155], [1.769, 10.447, 21.97], [3.68, 8.132, 17.74], [0.017, 4.052, 21.547], [9.838, 9.807, 17.061], [3.792, 6.864, 16.095], [8.824, 7.105, 18.346], [8.77, 1.389, 20.446], [0.016, 5.524, 20.157], [6.281, 10.442, 18.39], [3.056, 4.966, 13.146], [2.285, 3.272, 11.341], [3.245, 8.298, 14.356], [4.898, 3.451, 9.774], [1.697, 6.874, 14.53], [10.498, 7.145, 16.231], [4.904, 4.408, 12.391]]}, "structure_after_r2SCAN": {"cell_angstrom": [10.5, 10.5, 27.0], "elements": "O O O O O O Si O O O O O Si Si O O Si O O Si O O Si Si O O O Si O Si Si O O O O O Si O O O Si O O Si Si Si O Si Si Si Si Si O O Si Si O O O O O Si O O Si O O O O O O O Hf O Hf Hf O Hf Hf Hf O Hf O O O O O O O Hf Hf O Hf Hf O O O O Hf O O O Hf O O O O Hf O O O O O Hf O O O Hf Hf Hf O Hf O O O Hf Hf O O O O O O O O O O Hf Hf O O O Hf O Li O O In Li O O In", "tags": "11011101000011110100001111110101011001101010001011111001111110011000000121112121222212212121211121221121211211122111211112222122112212222121112211111111", "positions_angstrom": [[3.546, 1.835, 15.831], [1.781, 0.667, 11.803], [5.738, 10.232, 6.14], [7.562, 7.799, 12.502], [3.875, 9.62, 15.876], [4.111, 1.364, 10.667], [6.43, 6.566, 7.369], [1.393, 5.765, 11.252], [1.25, 0.537, 7.254], [0.655, 1.933, 5.133], [3.642, 8.702, 6.579], [6.142, 5.999, 8.89], [9.592, 3.426, 12.802], [4.915, 6.493, 9.904], [10.059, 1.333, 8.931], [1.306, 9.382, 14.881], [0.728, 7.141, 7.77], [2.268, 1.817, 9.201], [9.621, 7.134, 5.223], [8.644, 1.46, 8.108], [10.139, 5.967, 7.527], [3.02, 0.403, 5.46], [6.05, 7.415, 12.763], [0.625, 7.906, 14.668], [9.273, 9.788, 12.051], [7.607, 1.218, 11.658], [9.634, 7.23, 11.184], [1.906, 4.551, 12.19], [0.461, 9.756, 5.028], [8.608, 0.591, 12.771], [0.999, 1.764, 8.29], [4.291, 5.115, 10.417], [2.16, 6.698, 7.117], [0.971, 7.4, 9.309], [8.732, 4.392, 13.759], [4.944, 6.432, 6.654], [1.363, 0.512, 5.637], [7.728, 2.344, 9.16], [9.835, 7.844, 13.742], [7.773, 0.113, 7.882], [3.353, 0.616, 9.42], [8.379, 9.39, 5.711], [8.96, 3.433, 11.292], [7.14, 9.61, 6.768], [4.124, 10.233, 6.518], [3.674, 7.267, 7.289], [6.264, 3.399, 11.059], [10.28, 2.947, 6.118], [0.712, 7.148, 10.856], [9.087, 8.204, 12.359], [2.329, 9.632, 11.522], [7.638, 2.609, 10.79], [5.787, 5.976, 13.514], [0.056, 8.493, 7.174], [9.87, 8.713, 5.721], [2.914, 1.832, 11.757], [1.28, 8.428, 11.675], [3.527, 9.364, 12.509], [9.605, 1.822, 13.233], [0.603, 3.961, 12.941], [5.42, 1.623, 18.212], [9.252, 5.818, 6.171], [8.962, 2.128, 6.656], [8.102, 0.058, 14.228], [4.524, 2.072, 14.494], [9.746, 4.379, 5.527], [3.961, 7.389, 8.884], [6.796, 8.162, 7.432], [7.65, 5.815, 6.576], [4.055, 0.388, 8.011], [0.745, 3.134, 7.433], [2.756, 9.722, 9.937], [5.501, 6.647, 20.246], [0.454, 1.663, 16.068], [6.12, 9.814, 15.472], [8.81, 4.693, 15.719], [5.5, 2.763, 21.719], [7.189, 7.466, 17.47], [3.75, 4.059, 21.349], [2.051, 0.306, 16.358], [2.001, 2.763, 21.722], [7.252, 9.31, 21.347], [0.251, 0.28, 19.961], [7.25, 2.809, 19.765], [2.102, 9.326, 17.706], [5.503, 8.015, 21.717], [5.5, 10.455, 21.771], [3.562, 2.033, 13.198], [3.749, 2.808, 19.764], [1.922, 5.592, 16.381], [3.751, 9.309, 21.347], [8.88, 4.116, 17.734], [7.248, 4.059, 21.349], [10.69, 3.039, 17.636], [5.37, 6.681, 18.125], [3.486, 4.424, 16.091], [3.751, 0.281, 19.958], [9.108, 1.596, 18.106], [8.999, 6.645, 20.247], [0.254, 8.059, 19.761], [2.034, 6.83, 18.004], [7.604, 8.534, 15.918], [0.251, 9.307, 21.348], [2.15, 1.54, 18.048], [3.752, 5.532, 19.96], [0.293, 4.467, 16.0], [5.669, 3.864, 17.09], [2.0, 6.645, 20.245], [7.171, 5.866, 16.11], [5.706, 9.068, 17.469], [7.205, 0.671, 16.695], [9.001, 8.014, 21.718], [9.0, 10.456, 21.776], [7.232, 2.62, 17.612], [5.585, 0.917, 14.419], [5.37, 7.326, 11.254], [0.252, 2.807, 19.767], [9.072, 0.774, 15.919], [0.269, 8.254, 17.735], [3.739, 2.98, 17.614], [8.256, 2.765, 15.771], [5.502, 1.396, 20.247], [3.752, 8.058, 19.762], [2.0, 5.205, 21.772], [5.5, 5.205, 21.774], [5.26, 5.244, 15.582], [2.001, 1.395, 20.249], [9.002, 2.764, 21.722], [5.53, 8.463, 13.896], [5.274, 3.535, 14.37], [8.997, 5.205, 21.775], [7.249, 5.531, 19.96], [1.934, 4.112, 17.907], [7.254, 8.06, 19.762], [2.0, 8.013, 21.716], [7.253, 0.283, 19.959], [2.002, 10.454, 21.775], [3.89, 8.169, 17.57], [0.25, 4.059, 21.351], [10.034, 9.815, 16.895], [3.953, 6.91, 15.912], [9.052, 7.115, 18.154], [9.003, 1.396, 20.25], [0.248, 5.531, 19.961], [6.533, 10.448, 18.209], [3.148, 4.929, 13.115], [2.389, 3.272, 11.274], [3.411, 8.312, 14.226], [4.996, 3.529, 9.686], [1.848, 6.901, 14.299], [10.71, 7.137, 16.061], [4.99, 4.417, 12.341]]}, "run_times": ["melt and quench of 2 cells with the learned potential PET-MAD, 64 runs (152 atoms): 3,425 to 6,943 s each on 4 vCPUs (AMD EPYC, Intel Xeon).", "r²SCAN relaxation, 128 runs (152 atoms): 103 to 882 s each on 16 vCPUs (AMD EPYC, Intel Xeon).", "HSE06 single point, 4 runs (152 atoms): 341 to 690 s each on 16 vCPUs (AMD EPYC, Intel Xeon)."]}